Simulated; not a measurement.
{"formula": "Sn4I7Br", "space_group": "P3m1", "property": "electric field gradients and quadrupole couplings", "method": {"name": "r²SCAN+rVV10", "program": "dft", "known_error": "In our tests on 74 crystals, 83 quadrupole couplings of various elements lay typically 10% from the measured ones, and within 25% four times in five, though small ones can be far off."}, "notes": ["The gradients are for atoms at rest. Vzz is the tensor's principal value of largest size. A coupling is the size of eQVzz/h, for the isotope's tabulated quadrupole moment Q (Stone, IAEA, INDC(NDS)-0833, 2021). A site's number counts its element's sites in the structure's order.", "Spin–orbit coupling is left out, which can move the gradients at and beside Sn and I. In our tests it moved some heavy elements' by next to nothing, and Bi's in Bi₂Se₃ by over half.", "The remaining notes are on the crystal's structure and ground state.", "The gap of a halide in r²SCAN+rVV10 is typically 25 to 35% too narrow, by our tests.", "With spin–orbit coupling a gap in r²SCAN+rVV10 is usually too narrow, so it needn't be nearer the real one than the gap without."], "values": {"sites": {"Sn1": {"Vzz_1e21_V_per_m2": 0.67, "asymmetry": 0.0}, "Sn2": {"Vzz_1e21_V_per_m2": 1.41, "asymmetry": 0.0}, "Sn3": {"Vzz_1e21_V_per_m2": 0.63, "asymmetry": 0.0}, "Sn4": {"Vzz_1e21_V_per_m2": 0.67, "asymmetry": 0.0}, "I1": {"Vzz_1e21_V_per_m2": 3.03, "asymmetry": 0.0, "isotope": "127I", "quadrupole_coupling_size_MHz": 50.5, "highest_NQR_line_MHz": 15.1}, "I2": {"Vzz_1e21_V_per_m2": 3.03, "asymmetry": 0.0, "isotope": "127I", "quadrupole_coupling_size_MHz": 50.3, "highest_NQR_line_MHz": 15.1}, "I3": {"Vzz_1e21_V_per_m2": 3.02, "asymmetry": 0.0, "isotope": "127I", "quadrupole_coupling_size_MHz": 50.2, "highest_NQR_line_MHz": 15.0}, "I4": {"Vzz_1e21_V_per_m2": 1.71, "asymmetry": 0.0, "isotope": "127I", "quadrupole_coupling_size_MHz": 28.4, "highest_NQR_line_MHz": 8.51}, "I5": {"Vzz_1e21_V_per_m2": 2.87, "asymmetry": 0.0, "isotope": "127I", "quadrupole_coupling_size_MHz": 47.8, "highest_NQR_line_MHz": 14.3}, "I6": {"Vzz_1e21_V_per_m2": 2.73, "asymmetry": 0.0, "isotope": "127I", "quadrupole_coupling_size_MHz": 45.5, "highest_NQR_line_MHz": 13.6}, "I7": {"Vzz_1e21_V_per_m2": 2.9, "asymmetry": 0.0, "isotope": "127I", "quadrupole_coupling_size_MHz": 48.2, "highest_NQR_line_MHz": 14.5}, "Br": {"Vzz_1e21_V_per_m2": -4.25, "asymmetry": 0.0, "Vzz_axis": "along c", "isotope": "79Br", "quadrupole_coupling_size_MHz": 31.7, "highest_NQR_line_MHz": 15.9}}}, "structure": {"cell": {"a": 4.456, "c": 27.732}, "sites": [["Sn", "1a", 0, 0, 0], ["Sn", "1a", 0, 0, 0.2549], ["Sn", "1b", "1/3", "2/3", 0.4909], ["Sn", "1b", "1/3", "2/3", 0.7452], ["I", "1a", 0, 0, 0.5585], ["I", "1a", 0, 0, 0.8128], ["I", "1b", "1/3", "2/3", 0.0676], ["I", "1c", "2/3", "1/3", 0.187], ["I", "1c", "2/3", "1/3", 0.4236], ["I", "1c", "2/3", "1/3", 0.6778], ["I", "1c", "2/3", "1/3", 0.9326], ["Br", "1b", "1/3", "2/3", 0.3112]], "relaxed_in": "r²SCAN+rVV10", "starting_structure": "a guess, made by putting other elements into another crystal's structure, and relaxing or resizing it with learned potentials"}, "ground_state": {"method": "r²SCAN+rVV10", "program": "dft", "energy_above_hull_meV_per_atom": 10, "magnetic_order": "none"}, "notes_on_the_results": {"notes": ["By Löwdin's projections, Br's p orbital along the axis of Vzz holds 1.82 electrons, and the two across it 1.76 each on average. These counts move charge from anions to cations, so they compare only between sites with like neighbours, and to about 0.03 electron. In our tests an imbalance of under 0.2 electron followed the gradient poorly."]}, "run_times": {"this_property": ["r²SCAN+rVV10 single point with electric field gradients (12 atoms, 144 k-points): 67 s on 4 vCPUs (Intel Xeon).", "r²SCAN+rVV10 single point (12 atoms, 144 k-points): 2.0 min on 4 vCPUs (Intel Xeon).", "Together these used 12 vCPU-minutes."]}}